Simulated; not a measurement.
{"material": "amorphous Si₀.₈Sr₀.₂O₁.₈ on SiGe", "family": "amorphous insulators on silicon, germanium and other cubic channels", "design": {"channel": "SiGe", "host": "Si", "guest": "Sr", "share": 0.2, "nitrogen": 0}, "what": "one cell of amorphous Si₀.₈Sr₀.₂O₁.₈", "formula": "Sr8O72Si32", "method": "Quenched from the melt with the learned potential PET-MAD, which also gave the vibrations, and relaxed with its cell in r²SCAN (our DFT code). The gap with vibrations is from one snapshot, so its difference from the gap at rest is noisy. A gap is at Γ. It passes over one filled level for every 20 anions, and up to as many empty ones that are spread over fewer than ten atoms. The optical permittivity is from r²SCAN in VASP.", "check_against_measurements": {"summary": "This method failed its check, against internal photoemission from one group on 12 channels and photoemission from seven groups on silicon. Between channels, a change in the insulator's conduction edge over the channel's valence edge was 0.68 eV off (root mean square), where 0.5 was allowed and predicting no change gives 0.70. A change of insulator was 0.69 eV off for electrons, against 0.64, and 0.87 for holes, against 0.92. Without silica, both were about twice as far off as predicting no change. Against internal photoemission, the conduction edges of insulators other than silica lay 0.5 eV too low on silicon, on average, and 0.5 eV too high on germanium. Barriers for holes were 0.7 eV too high on average, and Al₂O₃'s and HfO₂'s on silicon 0.9 to 2.3 eV too high. Nine of the alloy channels weren't compared, SiGe among them. The channel's gap, which the barrier for electrons subtracts, is unchecked, as are the density, the permittivity and the bonds.", "properties": {}}, "caveats": ["By our own rule, a cell is partly crystallised if its cations' strongest Bragg peak is over half a perfect crystal's. Glassy ones have 0.15 to 0.4 of it, and some lie between.", "The hybrid's gaps of these glasses can miss those of real films by about 2 eV either way. Silica's is 9.9 eV against a measured 8.9 (Afanas'ev and Stesmans, 2000)."], "quench_ps": 14.1, "partly_crystallised": false, "density_g_cm3": 2.696, "optical_permittivity_zz": 2.308, "gap_ev": {"r2scan": 4.807, "hse06": 5.889, "dielectric_dependent_pbe0": 8.461, "dielectric_dependent_pbe0_with_vibrations": 8.153}, "cations": {"Si": {"anions_around": 4.0, "median_bond_angstrom": 1.631}, "Sr": {"anions_around": 6.0, "median_bond_angstrom": 2.579}}, "largest_force_left_ev_angstrom": 0.049, "structure_from_learned_potential": {"lattice_angstrom": [[11.938, 0.0, 0.0], [0.0, 11.938, 0.0], [0.0, 0.0, 11.938]], "sites_fractional": [["O", 0.8301, 0.6714, 0.4538], ["Si", 0.6903, 0.9276, 0.0365], ["Si", 0.7317, 0.2752, 0.2174], ["Si", 0.0908, 0.2103, 0.4663], ["Si", 0.7093, 0.164, 0.441], ["O", 0.1878, 0.4991, 0.3937], ["O", 0.1891, 0.3011, 0.4962], ["O", 0.2957, 0.144, 0.8201], ["Si", 0.786, 0.7199, 0.7367], ["O", 0.0127, 0.8603, 0.9849], ["O", 0.4773, 0.8112, 0.8548], ["Sr", 0.0173, 0.2458, 0.771], ["Si", 0.4475, 0.3431, 0.418], ["O", 0.2919, 0.9261, 0.8349], ["O", 0.1446, 0.0425, 0.9531], ["O", 0.202, 0.4167, 0.0789], ["O", 0.4798, 0.0313, 0.7986], ["O", 0.5, 0.7321, 0.1306], ["O", 0.3722, 0.4195, 0.5106], ["Si", 0.4182, 0.9091, 0.7873], ["Si", 0.1032, 0.5841, 0.3295], ["Si", 0.9182, 0.5054, 0.7025], ["Si", 0.6758, 0.4051, 0.5006], ["Si", 0.4764, 0.0969, 0.5052], ["O", 0.9516, 0.9407, 0.7971], ["O", 0.5259, 0.3946, 0.1105], ["Sr", 0.694, 0.2968, 0.7483], ["O", 0.8693, 0.7529, 0.8384], ["O", 0.0946, 0.2301, 0.164], ["Si", 0.126, 0.6063, 0.8404], ["O", 0.8117, 0.5907, 0.7116], ["Si", 0.6038, 0.6864, 0.0511], ["O", 0.8381, 0.1242, 0.7788], ["O", 0.6623, 0.5853, 0.1204], ["O", 0.4934, 0.5515, 0.2497], ["O", 0.7877, 0.4576, 0.4437], ["Sr", 0.8946, 0.9834, 0.2848], ["O", 0.1315, 0.5915, 0.1988], ["Sr", 0.412, 0.4503, 0.8363], ["O", 0.1259, 0.6028, 0.9807], ["Si", 0.887, 0.5507, 0.4598], ["O", 0.689, 0.2427, 0.0941], ["Si", 0.0389, 0.9898, 0.025], ["Si", 0.5978, 0.483, 0.1836], ["O", 0.7002, 0.2718, 0.5255], ["O", 0.6028, 0.3516, 0.9141], ["O", 0.4104, 0.8705, 0.6566], ["O", 0.453, 0.0418, 0.2051], ["Si", 0.412, 0.6445, 0.1873], ["Si", 0.1945, 0.5529, 0.0849], ["O", 0.7582, 0.9657, 0.924], ["O", 0.6289, 0.4611, 0.6097], ["O", 0.3407, 0.7195, 0.275], ["O", 0.7961, 0.7993, 0.6237], ["O", 0.3417, 0.3502, 0.3282], ["Si", 0.9892, 0.2873, 0.2378], ["O", 0.9767, 0.549, 0.3562], ["O", 0.3337, 0.7766, 0.4782], ["O", 0.0569, 0.3067, 0.9496], ["O", 0.2413, 0.5566, 0.8005], ["O", 0.2246, 0.9526, 0.5517], ["O", 0.6694, 0.2027, 0.3151], ["O", 0.4054, 0.1086, 0.6186], ["O", 0.9965, 0.4, 0.1606], ["O", 0.6588, 0.7352, 0.7742], ["O", 0.96, 0.5256, 0.5715], ["O", 0.4753, 0.2642, 0.754], ["Si", 0.5391, 0.6949, 0.8199], ["Si", 0.5788, 0.2949, 0.0297], ["Si", 0.4725, 0.0627, 0.0747], ["O", 0.022, 0.9349, 0.4473], ["O", 0.1575, 0.1053, 0.3991], ["O", 0.0886, 0.7407, 0.8141], ["O", 0.7006, 0.4083, 0.2354], ["O", 0.7348, 0.9528, 0.1602], ["O", 0.5528, 0.6283, 0.9395], ["Si", 0.3484, 0.8981, 0.5417], ["Si", 0.7493, 0.775, 0.4904], ["Si", 0.8645, 0.0293, 0.869], ["Sr", 0.8957, 0.9981, 0.5908], ["O", 0.141, 0.7053, 0.3802], ["O", 0.0184, 0.537, 0.7886], ["O", 0.4892, 0.192, 0.0325], ["O", 0.5649, 0.98, 0.0216], ["O", 0.0605, 0.9929, 0.1555], ["O", 0.6186, 0.7462, 0.4763], ["O", 0.6111, 0.0771, 0.492], ["O", 0.3262, 0.593, 0.0962], ["O", 0.4746, 0.615, 0.7376], ["O", 0.0323, 0.166, 0.5752], ["Si", 0.2591, 0.3949, 0.4316], ["Si", 0.1465, 0.9731, 0.4402], ["Si", 0.4176, 0.1468, 0.751], ["Sr", 0.2413, 0.0791, 0.2036], ["O", 0.4556, 0.2107, 0.4369], ["O", 0.0198, 0.2766, 0.3686], ["O", 0.8787, 0.3798, 0.7214], ["O", 0.6821, 0.7901, 0.0241], ["O", 0.3465, 0.0381, 0.0186], ["O", 0.4268, 0.9768, 0.4578], ["Si", 0.9864, 0.8185, 0.8578], ["Si", 0.2692, 0.0393, 0.906], ["O", 0.863, 0.2388, 0.2258], ["O", 0.567, 0.4042, 0.4093], ["Si", 0.0885, 0.3398, 0.0705], ["Sr", 0.5909, 0.9087, 0.3125], ["Si", 0.2557, 0.7734, 0.3644], ["Sr", 0.4939, 0.6074, 0.5443], ["O", 0.8269, 0.1079, 0.4385], ["O", 0.2208, 0.9042, 0.3406], ["O", 0.9376, 0.0693, 0.9777], ["O", 0.7752, 0.8842, 0.4176]]}, "structure_after_r2scan": {"lattice_angstrom": [[11.831, 0.204, -0.035], [0.204, 11.934, 0.247], [-0.035, 0.247, 12.015]], "sites_fractional": [["O", 0.8147, 0.6636, 0.4661], ["Si", 0.6879, 0.9233, 0.0375], ["Si", 0.7295, 0.2638, 0.2168], ["Si", 0.087, 0.2136, 0.4683], ["Si", 0.7115, 0.1577, 0.4422], ["O", 0.1856, 0.5041, 0.393], ["O", 0.1887, 0.2995, 0.4917], ["O", 0.2979, 0.1486, 0.8141], ["Si", 0.791, 0.7186, 0.7408], ["O", 0.018, 0.8623, 0.9815], ["O", 0.4768, 0.8055, 0.8549], ["Sr", 0.0217, 0.2291, 0.786], ["Si", 0.4487, 0.3448, 0.4162], ["O", 0.2937, 0.93, 0.8347], ["O", 0.1388, 0.0483, 0.9363], ["O", 0.1943, 0.424, 0.0922], ["O", 0.4829, 0.0275, 0.7957], ["O", 0.4938, 0.7298, 0.1244], ["O", 0.372, 0.416, 0.5095], ["Si", 0.4198, 0.9084, 0.786], ["Si", 0.0996, 0.5943, 0.3302], ["Si", 0.9257, 0.5017, 0.7062], ["Si", 0.6809, 0.4011, 0.4934], ["Si", 0.479, 0.0973, 0.5068], ["O", 0.9463, 0.9414, 0.7955], ["O", 0.5249, 0.3932, 0.1049], ["Sr", 0.6992, 0.3019, 0.747], ["O", 0.8738, 0.7505, 0.842], ["O", 0.0946, 0.2352, 0.1736], ["Si", 0.1295, 0.6099, 0.8407], ["O", 0.8177, 0.5896, 0.7167], ["Si", 0.6031, 0.6837, 0.0525], ["O", 0.8271, 0.1246, 0.7733], ["O", 0.6627, 0.5804, 0.1251], ["O", 0.4885, 0.545, 0.2448], ["O", 0.7925, 0.4522, 0.4353], ["Sr", 0.8965, 0.9788, 0.2821], ["O", 0.1194, 0.6028, 0.1983], ["Sr", 0.4162, 0.4457, 0.8379], ["O", 0.1175, 0.6061, 0.9794], ["Si", 0.8842, 0.5476, 0.4619], ["O", 0.6867, 0.2327, 0.0955], ["Si", 0.0396, 0.9923, 0.0163], ["Si", 0.5946, 0.4767, 0.1808], ["O", 0.7053, 0.2667, 0.5203], ["O", 0.6054, 0.3506, 0.9123], ["O", 0.4132, 0.8712, 0.6571], ["O", 0.4509, 0.044, 0.2019], ["Si", 0.407, 0.6452, 0.1857], ["Si", 0.1853, 0.5601, 0.0888], ["O", 0.7551, 0.9621, 0.9246], ["O", 0.6389, 0.4582, 0.6019], ["O", 0.3422, 0.7199, 0.2777], ["O", 0.7986, 0.8001, 0.6265], ["O", 0.3416, 0.3567, 0.3269], ["Si", 0.9833, 0.289, 0.2409], ["O", 0.9728, 0.5631, 0.3591], ["O", 0.3373, 0.7785, 0.4789], ["O", 0.067, 0.3093, 0.9554], ["O", 0.2498, 0.5622, 0.8095], ["O", 0.2261, 0.9545, 0.5512], ["O", 0.6671, 0.1908, 0.3147], ["O", 0.406, 0.1139, 0.6169], ["O", 0.9821, 0.4006, 0.1573], ["O", 0.6628, 0.7345, 0.778], ["O", 0.9586, 0.5149, 0.5725], ["O", 0.4824, 0.2617, 0.7512], ["Si", 0.5438, 0.6905, 0.8214], ["Si", 0.5783, 0.2923, 0.0276], ["Si", 0.4686, 0.0645, 0.0715], ["O", 0.0236, 0.9334, 0.448], ["O", 0.1503, 0.109, 0.3978], ["O", 0.0925, 0.7456, 0.8101], ["O", 0.6974, 0.396, 0.2338], ["O", 0.7346, 0.9488, 0.1583], ["O", 0.559, 0.624, 0.9425], ["Si", 0.3517, 0.8983, 0.5407], ["Si", 0.7452, 0.7775, 0.4972], ["Si", 0.8559, 0.0282, 0.8649], ["Sr", 0.8995, 0.9946, 0.5918], ["O", 0.1418, 0.7118, 0.3792], ["O", 0.029, 0.5411, 0.7825], ["O", 0.4859, 0.194, 0.0266], ["O", 0.5604, 0.9783, 0.0209], ["O", 0.0636, 0.9967, 0.1453], ["O", 0.6113, 0.76, 0.4877], ["O", 0.6155, 0.0734, 0.4997], ["O", 0.3158, 0.601, 0.0992], ["O", 0.4847, 0.6105, 0.7397], ["O", 0.0334, 0.1662, 0.5793], ["Si", 0.2579, 0.3958, 0.4302], ["Si", 0.1461, 0.9762, 0.4404], ["Si", 0.4221, 0.1477, 0.7475], ["Sr", 0.24, 0.0816, 0.2044], ["O", 0.4606, 0.2111, 0.4326], ["O", 0.0106, 0.2852, 0.3724], ["O", 0.8906, 0.3771, 0.7362], ["O", 0.6819, 0.7866, 0.0281], ["O", 0.3411, 0.0433, 0.0164], ["O", 0.4285, 0.981, 0.4591], ["Si", 0.9881, 0.8191, 0.8581], ["Si", 0.269, 0.0435, 0.9007], ["O", 0.8636, 0.2286, 0.2259], ["O", 0.568, 0.4044, 0.4069], ["Si", 0.0851, 0.3454, 0.0763], ["Sr", 0.5924, 0.915, 0.3147], ["Si", 0.2579, 0.7766, 0.3654], ["Sr", 0.498, 0.6079, 0.5473], ["O", 0.8319, 0.1018, 0.4365], ["O", 0.2224, 0.9098, 0.3415], ["O", 0.9326, 0.0713, 0.9676], ["O", 0.7765, 0.8809, 0.416]]}, "run_times": ["r²SCAN and HSE06 on the channel's crystal in our DFT code (8 atoms): 40 s on 16 vCPUs (AMD EPYC).", "melt, quench and vibrations of the glass with PET-MAD, 6 runs (112 atoms): 2,653 to 2,902 s each on 4 vCPUs (AMD EPYC).", "r²SCAN relaxation of the glass in our DFT code, 6 runs (112 atoms): 242 to 534 s each on 16 vCPUs (AMD EPYC, Intel Xeon).", "levels of the glass in our DFT code, once with HSE06 and twice with dielectric-dependent PBE0, 6 runs (112 atoms): 227 to 497 s each on 16 vCPUs (AMD EPYC, Intel Xeon).", "melt and quench of the insulator on the channel with PET-MAD, 10 runs (230 atoms): 450 to 1,558 s each on 16 vCPUs (AMD EPYC, Intel Xeon).", "r²SCAN relaxation of the stack in our DFT code, 10 runs (230 atoms): 196 to 459 s each on 16 vCPUs (AMD EPYC, Intel Xeon)."]}